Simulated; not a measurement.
{"formula": "Ti3B2", "space_group": "P4/mbm", "property": "magnetic ground state among collinear orders", "method": {"name": "r²SCAN", "program": "our DFT code", "known_error": "On metals with no moment on V to Ni or in an f shell in our tests, it told rightly whether a magnet has a net moment or is an antiferromagnet in 4 of 7, gave moments to 7 of 18 that have no magnetic order, and made weak magnets' moments several times too large. Its competing phases and elements may have used one too. Put on one zero, their energies agreed within 0.13 meV per atom in nine of ten, but about one magnetic run in fifty ended in another state."}, "notes": ["The moments are spins alone, and a site's is that within a sphere whose radius is about 0.4 of its atom's shortest bond.", "A label such as Ti1 counts that element's sites, in the structure's order.", "r²SCAN can give a metal moments that are too large, or that the real one lacks, and can choose the wrong order."], "caution": "Some of these results are doubtful; see the notes after them.", "structure": {"cell": {"a": 6.048, "c": 3.235}, "sites": [["Ti", "2a", 0, 0, 0], ["Ti", "4h", 0.1791, 0.6791, 0.5], ["B", "4g", 0.3968, 0.8968, 0]], "relaxed_in": "r²SCAN", "starting_structure": "a calculated one from the Open Quantum Materials Database"}, "values": {"magnetic_order": "antiferromagnetic", "kind_of_order_is_decided_in_this_method": true, "net_moment_μB_per_formula_unit": 0.0, "site_moments_μB": {"Ti1": [0.87, -0.87]}, "list_of_orders": [{"order": "the ground state's order (spins opposed in all of the Ti1–Ti1 pairs at 3.26 Å and none at 4.26 Å)", "energy_meV_per_magnetic_atom": -2.6}, {"order": "parallel spins (0.3 to 0.7 μB on Ti)", "energy_meV_per_magnetic_atom": 0}, {"order": "spins opposed in 1/4 of the Ti1–Ti2 pairs at 2.75 Å, half of the Ti1–Ti1 pairs at 3.26 Å and half at 4.26 Å", "energy_meV_per_magnetic_atom": 53}]}, "ground_state": {"method": "r²SCAN", "program": "our DFT code", "energy_above_hull_meV_per_atom": 77}, "repeats": [{"of": "relaxation and ground state", "report": ["VASP relaxed Ti₃B₂ again in r²SCAN, from our DFT code's structure but with its own starting spins, with VASP's own PAW files and energies of the elements. Our DFT code's values are in brackets.", "It has space group P4/mbm, with a = 6.048 Å (6.048 Å), c = 3.237 Å (3.235 Å), and no atom shifted by more than 0.001 Å within the cell.", "Formation energy: −0.643 eV per atom (−0.637).", "Volume: 11.84 Å³ per atom (11.83).", "Gap: 0.00 eV (0.00).", "Net moment: 0.00 μB per formula unit (0.00).", "Largest site moment: 0.88 μB (0.87).", "Magnetism: antiferromagnetic, with no net moment. Spins are opposed in all of the Ti1–Ti1 pairs at 3.24 Å and in none at 4.28 Å. The spins form alternating (001) layers, 3.2 Å apart. The moments within atomic spheres, whose radii are about 0.4 of each atom's shortest bond and so grow with it, are Ti1 ±0.88 μB.", "This is the lowest state found from 20 collinear starts. On the structure relaxed from parallel spins, rougher runs with fewer k-points give the states these energies in meV per magnetic atom, by the share of pairs that are opposed: this order (all of Ti1–Ti1 at 3.26 Å and none at 4.26 Å), −3.2; parallel (0.3 to 0.7 μB on Ti), 0; 1/4 of Ti1–Ti2 at 2.75 Å, half of Ti1–Ti1 at 3.26 Å and half at 4.26 Å, +56. With each relaxed and with the full k-points, this state lies 9.1 meV per magnetic atom below parallel spins. The list leaves out further states, from +78 up. The atoms that count as magnetic here are 1/3 of the Ti."], "run_times": {"this_calculation": ["VASP, r²SCAN single point, 20 runs: from 2.0 min (10 atoms, 54 k-points, spin-polarised, light settings) to 21 min (20 atoms, 150 k-points, spin-polarised, light settings) on 4 vCPUs, summing to 3.0 h.", "VASP, r²SCAN single point, 6 runs (spin-polarised): from 7.4 min (20 atoms, 192 k-points) to 30 min (40 atoms, 90 k-points, light settings) on 16 vCPUs, summing to 80 min.", "The learned potential PET-OMat, finite-difference Hessian to precondition DFT's relaxation, 3 runs: from 9 s (10 atoms) to 11 s (20 atoms) on 4 vCPUs (AMD EPYC), summing to 31 s.", "VASP, r²SCAN relaxation, 3 runs (spin-polarised, 3 steps): from 4.5 min (10 atoms, 160 k-points) to 18 min (20 atoms, 96 k-points) on 16 vCPUs, summing to 33 min.", "VASP, r²SCAN single point with band energies (20 atoms, 192 k-points, bands at 58 k-points, spin-polarised): 16 min on 16 vCPUs (Intel Xeon).", "Together these used 47 vCPU-hours."]}}], "notes_on_the_results": {"notes": ["By their coarse meshes of k-points, the list's energies can be several meV off.", "Spins are opposed in all of the Ti1–Ti1 pairs at 3.23 Å and in none at 4.28 Å. The spins form alternating (001) layers, 3.2 Å apart.", "This is the lowest state found from 20 collinear starts. The list's distances and energies, per magnetic atom, are from rougher runs with fewer k-points, on the structure relaxed from parallel spins. With the two compared states relaxed and with the full k-points, this state lies 9.2 meV per magnetic atom below parallel spins. The list leaves out further states, from +79 up. The atoms that count as magnetic here are 1/3 of the Ti."]}}